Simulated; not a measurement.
{"material": "amorphous Al₀.₉Hf₀.₁O₁.₅₅ on monolayer MoS₂", "family": "amorphous insulators on monolayer channels", "design": {"channel": "MoS2", "host": "Al", "guest": "Hf", "share": 0.1, "nitrogen": 0}, "what": "one periodic stack of amorphous Al₀.₉Hf₀.₁O₁.₅₅ and monolayer MoS₂, with two interfaces", "formula": "Al46Hf5Mo12H8O83S24", "method": "A stack is periodic, with one perfect trigonal prismatic sheet of 12 formula units between the two faces of a film of the insulator. The film was melted and quenched alone by the learned potential PET-MAD, with every mass set to 25 u, and four hydrogens on each face, which extra anions balance (two H₂O in an oxide). Restraints kept it within 21 Å, the anions apart, and each hydrogen on an anion near its face. That potential, with D3's dispersion, laid the sheet on the film and set the stack's height. Then r²SCAN+rVV10 relaxed its atoms for up to about eight steps at Γ, and r²SCAN at one other k-point lined up the sheet and the film's middle by the potentials at their atoms. The insulator's edges are medians over 6 cells of the glass alone, which PET-MAD quenched and r²SCAN relaxed. They are from PBE0 with 1/ε∞ of exact exchange, in one snapshot of PET-MAD's zero-point and 300 K vibrations. The sheet is cut from the 2H crystal, as r²SCAN+rVV10 relaxes that. Its edges are the free sheet's in HSE06, each moved as spin–orbit coupling moves r²SCAN's. The code is our DFT code, but for the crystal, the spin–orbit shifts and the glass's ε∞, which are VASP's.", "check_against_measurements": {"summary": "This method failed its check, against 20 barriers for holes by photoemission on MoS₂ and WS₂ of one or more layers. A change of insulator was 1.31 eV off (root mean square), where 0.5 was allowed and predicting no change gives 1.28. The values were 1.0 eV off, and the worst, one each of TiO₂ and ZnO, 2.5 eV. Three changes of channel on silica were 0.95 eV off, against 0.57. Six conduction edges by internal photoemission were from 0.4 eV too low to 1.4 eV too high. These figures are from before hydrogen was tethered to the anions in the melt. The channel's gap, which the barrier for electrons subtracts, is unchecked, as are the density, the permittivity and the bonds.", "properties": {}}, "caveats": ["The barriers rest on the dipoles of the film's faces, which the potential and the assumed amount of hydrogen set, and the standard errors leave that out. The potential feels no long-range field, and nothing keeps a film unpolarised. So a stack's barriers are for the film's middle, between faces whose own can differ by 2 eV. An insulator that is grown on a sheet may meet it quite differently, and its screening of the sheet's gap isn't included.", "A stack has a gap if r²SCAN gives it over 0.3 eV at its one k-point. The others are averaged in, and the mean is unsound if they are the majority.", "By our own rule, a cell is partly crystallised if its cations' strongest Bragg peak is over half a perfect crystal's. Glassy ones have 0.15 to 0.4 of it, and some lie between.", "The hybrid's gaps of these glasses can miss those of real films by about 2 eV either way. Silica's is 9.9 eV against a measured 8.9 (Afanas'ev and Stesmans, 2000).", "The quick quench leaves defects in some films, such as molecules of water, or silicon with under four anions."], "against_photoemission": "This very pair wasn't compared. In the check's Al₂O₃ on monolayer MoS₂, the insulator's conduction edge over the channel's valence edge is 0.31 eV above one group's measured value, and the barrier for holes is 0.61 eV below one group's measured value. In the check's Al₂O₃ on multilayer MoS₂, the barrier for holes is within 0.1 eV of the median of 2 series of measurements (whose values span 0.0 eV). This design may miss by another amount.", "this_stack": {"electron_barrier_ev": 1.82, "hole_barrier_ev": 3.198, "r2scan_gap_at_one_k_point_ev": 2.131}, "mean_of_all_stacks": {"electron_barrier_ev": 2.239, "hole_barrier_ev": 2.779, "percent_with_a_gap": 100.0}, "partly_crystallised": false, "strongest_bragg_peak_of_the_cations": 0.18, "closest_pair_across_without_hydrogen": {"atoms": "S–O", "angstrom": 3.03}, "hydrogens_on_no_anion": 0, "oxygens_with_two_or_more_hydrogens": 1, "quench_ps": 14.1, "structure_from_learned_potential": {"lattice_angstrom": [[11.0, 0.0, 0.0], [-5.5, 9.526, 0.0], [0.0, 0.0, 25.178]], "sites_fractional": [["Mo", 0.1574, 0.6535, 0.0657], ["S", 0.8244, 0.32, 0.0044], ["S", 0.8245, 0.3205, 0.1279], ["Mo", 0.3245, 0.9871, 0.0654], ["S", 0.991, 0.6533, 0.0041], ["S", 0.9911, 0.6535, 0.1272], ["Mo", 0.1578, 0.1533, 0.0658], ["S", 0.823, 0.82, 0.0046], ["S", 0.8246, 0.8213, 0.1277], ["Mo", 0.3238, 0.4859, 0.0671], ["S", 0.9908, 0.1535, 0.0044], ["S", 0.9916, 0.1538, 0.1277], ["Mo", 0.4901, 0.8198, 0.0666], ["S", 0.1583, 0.4866, 0.0046], ["S", 0.1564, 0.4871, 0.1281], ["Mo", 0.4914, 0.3197, 0.0664], ["S", 0.1582, 0.9875, 0.0035], ["S", 0.1595, 0.9885, 0.127], ["Mo", 0.6575, 0.6529, 0.0669], ["S", 0.3253, 0.3208, 0.0048], ["S", 0.324, 0.3187, 0.1282], ["Mo", 0.8244, 0.9874, 0.0662], ["S", 0.4903, 0.6515, 0.006], ["S", 0.491, 0.6538, 0.129], ["Mo", 0.6577, 0.154, 0.0663], ["S", 0.3248, 0.8197, 0.004], ["S", 0.3217, 0.8202, 0.1272], ["Mo", 0.8243, 0.4863, 0.0661], ["S", 0.4919, 0.1543, 0.0042], ["S", 0.4906, 0.1529, 0.1279], ["Mo", 0.9917, 0.821, 0.0657], ["S", 0.6576, 0.4868, 0.0048], ["S", 0.6582, 0.4863, 0.1283], ["Mo", 0.9906, 0.3198, 0.0662], ["S", 0.6572, 0.9867, 0.0049], ["S", 0.658, 0.9879, 0.128], ["O", 0.0143, 0.8644, 0.2273], ["O", 0.6097, 0.7583, 0.6008], ["Hf", 0.006, 0.3476, 0.5255], ["O", 0.0833, 0.441, 0.6003], ["Al", 0.0594, 0.415, 0.7081], ["O", 0.3606, 0.7386, 0.8045], ["Al", 0.0681, 0.922, 0.784], ["Al", 0.3013, 0.8552, 0.5464], ["O", 0.7806, 0.0143, 0.4028], ["O", 0.5683, 0.3603, 0.8115], ["Al", 0.0989, 0.6461, 0.4533], ["O", 0.2601, 0.7392, 0.6048], ["O", 0.4937, 0.2415, 0.5577], ["Hf", 0.2362, 0.3533, 0.399], ["Al", 0.8243, 0.6715, 0.4828], ["O", 0.4067, 0.5628, 0.4183], ["O", 0.9704, 0.96, 0.4226], ["O", 0.0857, 0.9871, 0.8464], ["O", 0.0289, 0.9859, 0.6271], ["O", 0.2006, 0.4792, 0.3481], ["O", 0.7135, 0.675, 0.2638], ["O", 0.9555, 0.9671, 0.5197], ["O", 0.5706, 0.1583, 0.7299], ["O", 0.8755, 0.2897, 0.6903], ["O", 0.6504, 0.3878, 0.3198], ["Hf", 0.1206, 0.971, 0.4729], ["Al", 0.4797, 0.4477, 0.7789], ["O", 0.0881, 0.5867, 0.6868], ["Al", 0.0779, 0.5966, 0.6159], ["Al", 0.6412, 0.7498, 0.5288], ["O", 0.7312, 0.2367, 0.804], ["O", 0.6609, 0.8189, 0.8049], ["O", 0.4743, 0.8852, 0.4387], ["O", 0.7427, 0.5138, 0.4466], ["O", 0.297, 0.2495, 0.3418], ["O", 0.1749, 0.8977, 0.3763], ["O", 0.4956, 0.3619, 0.4112], ["Al", 0.8726, 0.195, 0.4094], ["O", 0.1976, 0.9384, 0.5543], ["O", 0.326, 0.0115, 0.4612], ["Hf", 0.4087, 0.691, 0.6318], ["Al", 0.1874, 0.9762, 0.6227], ["Al", 0.7104, 0.534, 0.6984], ["O", 0.5038, 0.759, 0.9028], ["Al", 0.3597, 0.4915, 0.5197], ["O", 0.0444, 0.0012, 0.3165], ["Al", 0.4581, 0.2667, 0.6245], ["O", 0.4753, 0.4375, 0.4986], ["Al", 0.9684, 0.0548, 0.5796], ["O", 0.7898, 0.8943, 0.3146], ["Hf", 0.4428, 0.2377, 0.4779], ["O", 0.7854, 0.8813, 0.6962], ["Al", 0.5032, 0.7279, 0.8363], ["O", 0.1061, 0.0379, 0.7269], ["O", 0.6102, 0.1705, 0.4841], ["O", 0.4524, 0.8837, 0.2397], ["O", 0.1984, 0.4212, 0.483], ["O", 0.2373, 0.7145, 0.5009], ["O", 0.7752, 0.4535, 0.7377], ["O", 0.6233, 0.4328, 0.6385], ["Al", 0.3736, 0.7003, 0.4543], ["O", 0.0274, 0.2178, 0.3779], ["Al", 0.4767, 0.2863, 0.3497], ["O", 0.3464, 0.8837, 0.7185], ["O", 0.753, 0.665, 0.5471], ["Al", 0.5712, 0.5522, 0.4281], ["Al", 0.741, 0.2849, 0.3143], ["O", 0.9872, 0.5665, 0.3838], ["O", 0.3431, 0.4992, 0.5903], ["O", 0.416, 0.5456, 0.8112], ["Al", 0.2132, 0.2143, 0.7057], ["O", 0.0979, 0.8301, 0.6659], ["Al", 0.8415, 0.4428, 0.4245], ["O", 0.3681, 0.0772, 0.645], ["Al", 0.7336, 0.7751, 0.7552], ["Al", 0.7836, 0.5851, 0.6011], ["Al", 0.3152, 0.6847, 0.3376], ["O", 0.4588, 0.6999, 0.2995], ["O", 0.3968, 0.8743, 0.3406], ["O", 0.4862, 0.9706, 0.5489], ["Al", 0.751, 0.2894, 0.734], ["Al", 0.6262, 0.7322, 0.3112], ["O", 0.1548, 0.6649, 0.3048], ["Al", 0.221, 0.055, 0.3317], ["Al", 0.8067, 0.209, 0.6272], ["O", 0.6299, 0.6108, 0.3598], ["Al", 0.1949, 0.3475, 0.6169], ["O", 0.8071, 0.2653, 0.5617], ["O", 0.084, 0.2304, 0.5669], ["O", 0.6984, 0.9319, 0.5083], ["O", 0.9694, 0.4692, 0.4736], ["O", 0.357, 0.6068, 0.701], ["O", 0.6994, 0.7219, 0.4611], ["Al", 0.0686, 0.7311, 0.3455], ["O", 0.8263, 0.0595, 0.6139], ["O", 0.4575, 0.6776, 0.5125], ["Al", 0.5413, 0.1836, 0.7987], ["O", 0.6196, 0.1357, 0.2852], ["O", 0.9123, 0.1816, 0.4765], ["O", 0.7889, 0.2874, 0.3876], ["Al", 0.2997, 0.5752, 0.7694], ["O", 0.3556, 0.3076, 0.7453], ["O", 0.9085, 0.3789, 0.2911], ["Al", 0.5817, 0.9924, 0.4879], ["O", 0.8229, 0.6818, 0.6602], ["Al", 0.3324, 0.8786, 0.7906], ["Al", 0.9228, 0.0128, 0.3615], ["O", 0.6261, 0.1553, 0.6311], ["O", 0.0088, 0.7456, 0.469], ["O", 0.9288, 0.5721, 0.5853], ["O", 0.4182, 0.0323, 0.8247], ["Al", 0.9028, 0.8404, 0.2803], ["O", 0.1231, 0.4576, 0.7712], ["O", 0.2389, 0.1868, 0.4586], ["O", 0.5405, 0.8978, 0.6606], ["Al", 0.0521, 0.4876, 0.3264], ["Al", 0.9489, 0.8651, 0.6852], ["O", 0.4191, 0.107, 0.358], ["O", 0.2936, 0.2569, 0.6374], ["O", 0.9099, 0.7046, 0.3216], ["O", 0.1255, 0.308, 0.6827], ["O", 0.9051, 0.7985, 0.756], ["Al", 0.1618, 0.7624, 0.7127], ["Al", 0.7307, 0.5739, 0.3146], ["O", 0.1483, 0.8137, 0.7794], ["O", 0.2446, 0.6922, 0.4065], ["Al", 0.6974, 0.9034, 0.6442], ["Al", 0.3594, 0.9374, 0.4002], ["Al", 0.45, 0.0045, 0.2923], ["O", 0.6208, 0.5863, 0.742], ["Al", 0.849, 0.9854, 0.4662], ["Al", 0.6081, 0.1685, 0.5585], ["O", 0.2932, 0.0178, 0.2723], ["Al", 0.4836, 0.0244, 0.6779], ["H", 0.5266, 0.9267, 0.2137], ["H", 0.2227, 0.9657, 0.245], ["H", 0.985, 0.7872, 0.2031], ["H", 0.4601, 0.8042, 0.2595], ["H", 0.0363, 0.0333, 0.858], ["H", 0.5936, 0.8247, 0.9173], ["H", 0.7974, 0.2892, 0.8314], ["H", 0.6664, 0.4199, 0.7994]]}, "structure_after_r2scan": {"lattice_angstrom": [[11.0, 0.0, 0.0], [-5.5, 9.526, 0.0], [0.0, 0.0, 25.178]], "sites_fractional": [["Mo", 0.1683, 0.5717, 0.0649], ["S", 0.8354, 0.2388, 0.003], ["S", 0.8358, 0.2393, 0.1272], ["Mo", 0.3358, 0.9046, 0.0646], ["S", 0.0019, 0.5718, 0.0028], ["S", 0.0019, 0.5721, 0.127], ["Mo", 0.169, 0.0718, 0.0648], ["S", 0.8351, 0.7388, 0.0029], ["S", 0.834, 0.7368, 0.1261], ["Mo", 0.3353, 0.4051, 0.0651], ["S", 0.0022, 0.0717, 0.0029], ["S", 0.0029, 0.0727, 0.127], ["Mo", 0.5013, 0.7376, 0.0652], ["S", 0.1687, 0.405, 0.0029], ["S", 0.1684, 0.4051, 0.127], ["Mo", 0.5019, 0.2387, 0.0648], ["S", 0.1693, 0.9052, 0.0025], ["S", 0.1708, 0.9054, 0.1264], ["Mo", 0.6675, 0.571, 0.0648], ["S", 0.3353, 0.2387, 0.0028], ["S", 0.3353, 0.2383, 0.127], ["Mo", 0.8363, 0.9058, 0.0653], ["S", 0.5012, 0.5714, 0.003], ["S", 0.5016, 0.5713, 0.1273], ["Mo", 0.6691, 0.0728, 0.0652], ["S", 0.3349, 0.7375, 0.003], ["S", 0.3344, 0.7375, 0.1269], ["Mo", 0.8353, 0.4054, 0.065], ["S", 0.5026, 0.0721, 0.0028], ["S", 0.5018, 0.0723, 0.1266], ["Mo", 0.0025, 0.7386, 0.0646], ["S", 0.6684, 0.4051, 0.0027], ["S", 0.6683, 0.405, 0.127], ["Mo", 0.0019, 0.2383, 0.065], ["S", 0.6697, 0.906, 0.0042], ["S", 0.6686, 0.9052, 0.1274], ["O", 0.0062, 0.8972, 0.226], ["O", 0.6065, 0.7788, 0.6009], ["Hf", 0.0027, 0.3701, 0.5263], ["O", 0.0815, 0.4628, 0.6011], ["Al", 0.0562, 0.4343, 0.7076], ["O", 0.3568, 0.7546, 0.8055], ["Al", 0.0666, 0.9424, 0.7842], ["Al", 0.2986, 0.8768, 0.5466], ["O", 0.7776, 0.0374, 0.4038], ["O", 0.5593, 0.3751, 0.8137], ["Al", 0.0968, 0.6686, 0.4533], ["O", 0.2576, 0.7603, 0.605], ["O", 0.4896, 0.2618, 0.5581], ["Hf", 0.233, 0.3766, 0.3998], ["Al", 0.8223, 0.694, 0.4832], ["O", 0.4041, 0.5836, 0.4186], ["O", 0.9673, 0.9823, 0.4233], ["O", 0.086, 0.0094, 0.8463], ["O", 0.0253, 0.0059, 0.6276], ["O", 0.1964, 0.5012, 0.3482], ["O", 0.7093, 0.6986, 0.2639], ["O", 0.9532, 0.989, 0.5203], ["O", 0.5689, 0.1776, 0.7309], ["O", 0.8728, 0.3073, 0.6907], ["O", 0.6471, 0.4099, 0.3192], ["Hf", 0.1183, 0.9935, 0.473], ["Al", 0.4777, 0.4646, 0.7777], ["O", 0.0858, 0.6074, 0.6871], ["Al", 0.0752, 0.6184, 0.6164], ["Al", 0.6386, 0.7707, 0.5291], ["O", 0.7301, 0.2597, 0.8048], ["O", 0.6551, 0.8354, 0.8057], ["O", 0.4714, 0.9067, 0.4388], ["O", 0.7411, 0.5359, 0.4473], ["O", 0.2943, 0.2721, 0.3428], ["O", 0.1717, 0.9191, 0.3766], ["O", 0.4968, 0.3823, 0.4114], ["Al", 0.869, 0.2179, 0.4106], ["O", 0.1952, 0.96, 0.5547], ["O", 0.3236, 0.0326, 0.4612], ["Hf", 0.4056, 0.7114, 0.632], ["Al", 0.1843, 0.9969, 0.6231], ["Al", 0.7094, 0.5546, 0.6982], ["O", 0.4944, 0.7425, 0.9042], ["Al", 0.3577, 0.5124, 0.5199], ["O", 0.0408, 0.0236, 0.318], ["Al", 0.4549, 0.2866, 0.6251], ["O", 0.4742, 0.4599, 0.4982], ["Al", 0.965, 0.0756, 0.5803], ["O", 0.785, 0.9167, 0.3159], ["Hf", 0.4424, 0.2596, 0.478], ["O", 0.7815, 0.9003, 0.697], ["Al", 0.4974, 0.7386, 0.8367], ["O", 0.1042, 0.0581, 0.7272], ["O", 0.608, 0.1918, 0.4844], ["O", 0.4472, 0.9065, 0.2394], ["O", 0.1959, 0.4423, 0.4833], ["O", 0.2349, 0.7364, 0.501], ["O", 0.7777, 0.475, 0.7354], ["O", 0.6202, 0.4539, 0.6383], ["Al", 0.3706, 0.7214, 0.4546], ["O", 0.024, 0.2405, 0.379], ["Al", 0.4737, 0.3088, 0.3495], ["O", 0.344, 0.9034, 0.7195], ["O", 0.7517, 0.6883, 0.5475], ["Al", 0.5695, 0.5725, 0.4284], ["Al", 0.738, 0.3072, 0.3138], ["O", 0.984, 0.589, 0.3833], ["O", 0.3405, 0.5195, 0.5904], ["O", 0.4101, 0.5589, 0.8095], ["Al", 0.2114, 0.2331, 0.7049], ["O", 0.0955, 0.8505, 0.6664], ["Al", 0.8394, 0.4658, 0.4243], ["O", 0.3649, 0.0966, 0.6458], ["Al", 0.7314, 0.7948, 0.7563], ["Al", 0.781, 0.6059, 0.6009], ["Al", 0.3117, 0.7065, 0.3376], ["O", 0.4547, 0.7207, 0.3002], ["O", 0.3928, 0.8962, 0.3408], ["O", 0.4835, 0.9917, 0.5489], ["Al", 0.7492, 0.3102, 0.7344], ["Al", 0.6221, 0.7537, 0.3117], ["O", 0.1519, 0.6876, 0.3048], ["Al", 0.2174, 0.0775, 0.3323], ["Al", 0.8025, 0.228, 0.6277], ["O", 0.6273, 0.6314, 0.3599], ["Al", 0.1924, 0.3679, 0.6169], ["O", 0.8041, 0.2856, 0.5623], ["O", 0.0796, 0.2512, 0.5672], ["O", 0.6955, 0.9526, 0.5086], ["O", 0.9678, 0.4907, 0.4731], ["O", 0.3534, 0.6262, 0.7008], ["O", 0.6957, 0.742, 0.4613], ["Al", 0.065, 0.7535, 0.3451], ["O", 0.8226, 0.079, 0.6145], ["O", 0.4545, 0.6985, 0.5126], ["Al", 0.54, 0.2012, 0.7997], ["O", 0.6165, 0.1567, 0.2855], ["O", 0.9093, 0.2039, 0.4776], ["O", 0.7858, 0.3099, 0.3874], ["Al", 0.2953, 0.5928, 0.7692], ["O", 0.3597, 0.3254, 0.7419], ["O", 0.9048, 0.4025, 0.2907], ["Al", 0.5796, 0.0137, 0.488], ["O", 0.8204, 0.7029, 0.6599], ["Al", 0.3295, 0.8957, 0.7916], ["Al", 0.9188, 0.0351, 0.3624], ["O", 0.6223, 0.1756, 0.6315], ["O", 0.0067, 0.7677, 0.469], ["O", 0.9266, 0.5929, 0.5849], ["O", 0.4176, 0.0491, 0.8258], ["Al", 0.8978, 0.8651, 0.2806], ["O", 0.1191, 0.4748, 0.7709], ["O", 0.2377, 0.2091, 0.4587], ["O", 0.5372, 0.9181, 0.6611], ["Al", 0.0491, 0.51, 0.3257], ["Al", 0.9461, 0.8853, 0.6856], ["O", 0.4159, 0.1289, 0.3575], ["O", 0.2882, 0.2738, 0.636], ["O", 0.9078, 0.7278, 0.32], ["O", 0.1252, 0.3289, 0.6829], ["O", 0.9031, 0.8191, 0.7566], ["Al", 0.1595, 0.783, 0.7132], ["Al", 0.7281, 0.5966, 0.3137], ["O", 0.1455, 0.8325, 0.7801], ["O", 0.2418, 0.7129, 0.4067], ["Al", 0.6938, 0.9228, 0.6449], ["Al", 0.3566, 0.9587, 0.4005], ["Al", 0.446, 0.0277, 0.2932], ["O", 0.6205, 0.6057, 0.7427], ["Al", 0.8472, 0.0085, 0.467], ["Al", 0.6045, 0.1892, 0.559], ["O", 0.2891, 0.0398, 0.2727], ["Al", 0.4805, 0.0446, 0.6788], ["H", 0.527, 0.9532, 0.2159], ["H", 0.222, 0.9925, 0.244], ["H", 0.9722, 0.8224, 0.2005], ["H", 0.4543, 0.8275, 0.2585], ["H", 0.0644, 0.0801, 0.8566], ["H", 0.5798, 0.8072, 0.922], ["H", 0.7978, 0.3076, 0.8324], ["H", 0.66, 0.4399, 0.8128]]}, "definitions": "The barrier for holes is the channel's valence edge less the insulator's, and that for electrons is the insulator's conduction edge less the channel's. By our own rule, the glass's valence edge passes over one filled level for every 20 anions, which in oxides usually puts it 0.2 to 0.7 eV under the highest, and with nitrogen can put it further. Its conduction edge passes over up to as many empty levels that are spread over fewer than ten atoms.", "run_times": ["r²SCAN and HSE06 on the channel in our DFT code, 2 runs (3 to 12 atoms): 8 to 30 s each on 16 vCPUs (AMD EPYC, Intel Xeon).", "melt, quench and vibrations of the glass with PET-MAD, 6 runs (120 atoms): 1,011 to 3,952 s each on 4 vCPUs (AMD EPYC, Intel Xeon).", "r²SCAN relaxation of the glass in our DFT code, 6 runs (120 atoms): 106 to 282 s each on 16 vCPUs (AMD EPYC, Intel Xeon).", "levels of the glass in our DFT code, once with HSE06 and twice with dielectric-dependent PBE0, 6 runs (120 atoms): 231 to 403 s each on 16 vCPUs (AMD EPYC, Intel Xeon).", "melt and quench of the film with PET-MAD, 16 runs (142 atoms): 1,057 to 2,315 s each on 4 vCPUs (AMD EPYC, Intel Xeon).", "relaxation of the sheet on the film with PET-MAD and D3, 16 runs (178 atoms): 327 to 498 s each on 4 vCPUs (Intel Xeon).", "r²SCAN+rVV10 relaxation of the stack in our DFT code, 16 runs (178 atoms): 44 to 148 s each on 16 vCPUs (AMD EPYC, Intel Xeon)."]}